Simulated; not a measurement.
{"formula": "SnGe2Se6", "space_group": "C2/c", "property": "Mössbauer parameters", "of": {"nucleus": "119Sn"}, "method": {"name": "r²SCAN+rVV10", "program": "dft", "known_error": "In our tests its isomer shifts missed 27 measured ones by 0.12 mm/s on average, and its splittings were typically a quarter off, and too large for tin(II)."}, "notes": ["The parameters are for atoms at rest. Velocities are for the γ ray of 23.87 keV. The splitting has the sign of eQVzz, for the excited level's tabulated quadrupole moment Q of −132 mb (Stone, IAEA, INDC(NDS)-0833, 2021).", "The isomer shift is against CaSnO₃ or SnO₂, from the density at the nucleus by a straight line that is fitted to the measured shifts of 27 sites. How well it ranks similar crystals hasn't been tested.", "Spin–orbit coupling is left out, which can move the gradients at and beside Sn. In our tests it moved some heavy elements' by next to nothing, and Bi's in Bi₂Se₃ by over half.", "The remaining notes are on the crystal's structure and ground state.", "The gap in r²SCAN+rVV10 is typically 20 to 30% too narrow, by our tests."], "values": {"sites": {"Sn": {"isomer_shift_mm_per_s": 1.67, "quadrupole_splitting_mm_per_s": 0.36, "Vzz_1e21_V_per_m2": -4.17, "asymmetry": 0.57, "Vzz_axis": "at 26° to its shortest bond (to Se)"}}}, "structure": {"cell": {"a": 13.414, "b": 13.425, "c": 6.184, "beta": 114.93}, "sites": [["Sn", "4e", 0, 0.1939, 0.25], ["Ge", "8f", 0.2062, 0.4188, 0.327], ["Se", "8f", 0.1072, 0.0795, 0.608], ["Se", "8f", 0.1263, 0.2763, 0.0908], ["Se", "8f", 0.1415, 0.4266, 0.6256]], "relaxed_in": "r²SCAN+rVV10", "starting_structure": "a calculated one from the Alexandria database"}, "ground_state": {"method": "r²SCAN+rVV10", "program": "dft", "energy_above_hull_meV_per_atom": 59, "magnetic_order": "none"}, "notes_on_the_results": {"notes": ["By Löwdin's projections, Sn's valence shell holds 1.29 s and 2.04 p electrons, of which the p orbital along the axis of Vzz holds 0.68 electrons, and the two across it 0.68 each on average. These counts move charge from anions to cations, so they compare only between sites with like neighbours, and to about 0.03 electron. In our tests an imbalance of under 0.2 electron followed the gradient poorly. In a few test crystals an s electron was worth about +3.6 mm/s of shift, and a p electron −0.4."]}, "run_times": {"this_property": ["r²SCAN+rVV10 single point with electric field gradients (18 atoms, 81 k-points): 17 s on 16 vCPUs (AMD EPYC).", "r²SCAN+rVV10 single point (18 atoms, 81 k-points): 24 s on 16 vCPUs (AMD EPYC).", "Together these used 11 vCPU-minutes."]}}